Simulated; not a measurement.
{"formula": "NaCr2Cl6", "space_group": "C2/m", "property": "Bader charges", "method": {"name": "r²SCAN+U (U = 1 eV on Cr), with Bader's analysis of the density", "program": "our DFT code", "known_error": "In our tests on over 100 crystals, our DFT code's and VASP's mean charges of an element differed by 0.01 e in the median, and by about 0.3 e at most, in perchlorates, where our DFT code's match a calculation with all the electrons."}, "notes": ["A Bader charge is not an oxidation state: in a salt it's usually smaller, and in an alloy it also counts how the atoms share the space.", "Our own script averages the atoms' charges, and gives any maximum of the density on a bond between two like atoms of a non-metal or metalloid to those atoms.", "The remaining notes are on the crystal's structure and ground state.", "In our tests on five chlorides and bromides, the gap in r²SCAN with a U was up to 1.5 eV too narrow.", "r²SCAN+U can choose the wrong magnetic order, or give one to a crystal that really has none.", "With a U, an order of the d orbitals can distort a crystal far more than it really does."], "caution": "The crystal's structure or ground state is in some doubt; see the notes after the results.", "structure": {"cell": {"a": 6.178, "b": 11.111, "c": 6.081, "beta": 90.36}, "sites": [["Na", "2a", 0, 0, 0], ["Cr", "4h", 0, 0.3302, 0.5], ["Cl", "4i", 0.3555, 0, 0.7157], ["Cl", "8j", 0.1878, 0.1816, 0.272]], "relaxed_in": "r²SCAN+U (U = 1 eV on Cr)", "starting_structure": "a calculated one from the Alexandria database"}, "values": {"mean_charges_e": {"Na": 0.9, "Cr": 1.56, "Cl": -0.67}, "mean_basin_volumes_Å3": {"Na": 9.8, "Cr": 10.1, "Cl": 29.7}}, "ground_state": {"method": "r²SCAN+U", "program": "our DFT code", "energy_above_hull_meV_per_atom": 25, "magnetic_order": "ferromagnetic", "kind_of_order_is_decided_in_this_method": false}, "notes_on_the_results": {"notes": ["The remaining notes are on the crystal's structure and ground state.", "The crystal's relaxation began in space group P-31m with 9 atoms in the primitive cell, and didn't keep that symmetry.", "The magnetic order is undecided, since the lowest states are too close to rank with confidence."]}, "run_times": {"this_property": ["Our DFT code, r²SCAN+U single point with Bader charges (9 atoms, 432 k-points, spin-polarised): 50 s on 16 vCPUs (Intel Xeon)."]}}